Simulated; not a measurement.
{"formula": "Nb7Ga3", "space_group": "C2/m", "property": "plasma frequency and Fermi velocity", "method": {"name": "r²SCAN", "program": "The DFT code and BoltzTraP2 26.3.1", "known_error": "In our tests on 28 metals, its plasma frequencies missed the measured ones by 13% in the median and were mostly too high, most of all in the magnets Fe and FeSn, at 1.7 and 2.6 times the measured."}, "notes": ["BoltzTraP2 interpolated the bands from 2684 irreducible k-points. The sums over the Fermi surface are at 300 K, without spin–orbit coupling. The plasma frequency is Drude's, unscreened. All electrons are taken to have one mean free path λ, which isn't calculated. Correlations that make electrons heavier are left out."], "values": {"plasma_frequency_eV": 2.83, "rms_fermi_velocity_1e5_m_per_s": 2.92, "resistivity_times_mean_free_path_1e-16_ohm_m2": 19.7, "lowest_plasma_frequency_eV": 2.58, "highest_plasma_frequency_eV": 2.96, "resistivity_times_mean_free_path_along_best_axis_1e-16_ohm_m2": 18.3, "resistivity_times_mean_free_path_along_worst_axis_1e-16_ohm_m2": 22.9}, "structure": {"cell": {"a": 14.436, "b": 4.513, "c": 5.558, "beta": 109.77}, "sites": [["Nb", "2a", 0, 0, 0], ["Nb", "4i", 0.1982, 0, 0.7423], ["Nb", "4i", 0.3952, 0, 0.6182], ["Nb", "4i", 0.3982, 0, 0.1173], ["Ga", "2c", 0, 0, 0.5], ["Ga", "4i", 0.1982, 0, 0.2309]], "relaxed_in": "r²SCAN", "starting_structure": "a calculated one from the Alexandria database"}, "ground_state": {"method": "r²SCAN", "program": "dft", "energy_above_hull_meV_per_atom": 75, "magnetic_order": "none"}, "notes_on_the_results": {"notes": ["The plasma frequency is 2.96 eV along b, 2.94 at 6° from the normal to the ab plane and 2.58 at 6° from a, with a root mean square of 2.83. On their own k-mesh, these sums have 0.61 states per eV and atom at the Fermi level.", "The resistivity times λ is 18.3 × 10⁻¹⁶ Ω m² along b, 18.6 at 10° from c and 22.9 at 10° from the normal to the bc plane, with a harmonic mean of 19.7."]}, "run_times": {"this_property": ["r²SCAN single point with band energies, 8 runs (10 atoms, 288 k-points): from 13 s (bands at 320 k-points) to 30 s (bands at 1,342 k-points) on 16 vCPUs (AMD EPYC), summing to 2.5 min.", "BoltzTraP2, band interpolation and Boltzmann transport, 4 runs (10 atoms, 6 bands): from 3 s (352 irreducible k-points) to 44 s (2,684 irreducible k-points) on 4 vCPUs (AMD EPYC), summing to 57 s.", "Together these used 43 vCPU-minutes."]}}